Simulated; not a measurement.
{"material": "amorphous SiO₂/largely crystalline HfO₂ with an oxide layer of 75% Tb and 25% P", "family": "dipole layers between amorphous silica and largely crystalline hafnia", "design": {"dopant": "Tb", "codopant": "P", "share": 25}, "added_cations_1e14_per_cm2": {"P": 1.81, "Tb": 5.44}, "method": "Learned potentials made this structure. NEP89 quenched the two films, and PET-MAD relaxed them, and then, with every mass set to 25 u, melted the middle of the stack at 5000 K, held it at 3200 K for 4.5 ps, cooled it to 1400 K in 9 ps and then to 100 K, and relaxed it. r²SCAN in our DFT code at 500 eV (PAW, Γ point, dipole correction) then relaxed it for up to 12 steps, towards 0.12 eV/Å. Atoms tagged 0 stayed where the potentials put them, and those tagged 2 moved as one body. The undoped stacks' and crystalline oxides' values were calculated beforehand in our DFT code, with the same PAW files. A threshold shift is the vacuum step of a blank, which is the same stack with a layer of HfO₂, less this stack's. The learned potential is poor for open 4f shells, so it melted Y in place of Tb, and only the DFT relaxation tells the two apart. There Tb is trivalent, with its 4f electrons held in the core, so their levels are left out of the gap. In trials with P alone, no chain of bonds joined the silica to the hafnia in 3 of 16 cells. The shift of such a cell is that of two separate faces with the oxide between them, and not of a bonded gate stack.", "check_against_measurements": "This method missed its check: for six elements, differences between mean shifts were 0.32 V off, where 0.25 was allowed and predicting no change gives 0.44. That supports a large change's direction, and not its size. The other quantities are unchecked. No measured shift was compared for P. No measured shift was compared for Tb.", "limits": "There is no silicon channel, gate metal or fixed charge, and the layer was put at the interface by hand. The potentials have no explicit long-range electrostatics. PET-MAD's energies favour large dipoles more than r²SCAN's do, so it probably exaggerates differences between layers. The slab's free faces can set its gap. The melt's height is fixed by an assumed volume for each oxide, which the added thickness mostly repeats.", "note": "This is one small glass. Its step scatters from glass to glass by 0.6 to 1.2 V, depending on the layer, so only the mean of many is a prediction. A state's shares are as our DFT code divides it among the atoms, and another division would give other shares.", "caution": "Some of these results are doubtful; see the notes after them.", "zero_of_the_shifts": "The blank only adds HfO₂ to HfO₂, which should shift nothing, yet its vacuum step lies 0.26 ± 0.05 V from that of the stack with no layer, for an unknown cause. So the zero of these shifts is unsure by about that much, and those from the blank were mostly more negative than the measured ones.", "threshold_shift_of_all_cells_V": {"mean": -0.314, "standard_error": 0.079, "cells": 126, "mean_from_the_stack_with_no_layer": -0.048}, "r2SCAN": {"vacuum_step_hafnia_less_silica_eV": -1.368, "slab_gap_eV": 4.366, "highest_filled_state_shares": {"O": 0.96, "Si": 0.03, "Hf": 0.0, "Tb": 0.01, "P": 0.0}, "lowest_empty_state_shares": {"O": 0.4, "Si": 0.0, "Hf": 0.6, "Tb": 0.0, "P": 0.0}, "threshold_shift_V": -0.014, "largest_force_left_eV_per_angstrom": 0.099, "dopants": {"P": {"effective_coordination_number": 3.97, "oxygen_bond_angstrom": 1.541, "share_of_its_oxygens_on_Si": 0.12, "share_of_its_oxygens_on_Hf": 0.38}, "Tb": {"effective_coordination_number": 5.23, "oxygen_bond_angstrom": 2.281, "share_of_its_oxygens_on_Si": 0.36, "share_of_its_oxygens_on_Hf": 0.54}}, "Si_O_Si_bridges": 44, "oxygens_on_one_Si": 9, "O_O_bonds": 0}, "structure_from_the_learned_potentials": {"cell_angstrom": [10.5, 10.5, 30.0], "elements": "O O O O O O O O Si O Si O O O Si O Si O O Si O Si O O Si Si Si O O O Si O O O Si O Si O O O Si O O O O O O O O Si Si Si Si O Si O O O O Si O O Si O Si O Si O O O Si Si Hf O O Hf Hf O O O O Hf O O O O O Hf O Hf O O O O Hf O O Hf O Hf O Hf O O O O O O Hf O O O O Hf Hf Hf O Hf O O Hf O O O Hf O Hf O O O Hf Hf O O Hf O Hf O O O Hf O Hf O O O Tb O P Tb O Tb O O O Tb O O P O O Tb Tb O O O", "tags": "0010101011011011001010000001111001010101011010001010001011110011101010112121222212122121111211212112121222112222121121221121221221221121111212111111111111111111111111", "positions_angstrom": [[5.346, 7.885, 5.75], [6.791, 5.822, 6.15], [4.919, 8.651, 15.59], [0.037, 2.566, 6.966], [9.501, 6.917, 12.094], [3.437, 4.273, 8.384], [8.696, 4.455, 12.446], [1.665, 0.792, 5.997], [2.848, 10.0, 12.686], [5.962, 0.56, 10.362], [1.586, 2.216, 6.76], [7.303, 4.929, 10.238], [2.284, 8.653, 11.925], [2.336, 8.826, 7.496], [7.182, 10.243, 9.646], [1.963, 3.004, 10.496], [7.77, 0.373, 6.598], [4.191, 5.452, 6.126], [7.096, 2.672, 11.494], [1.474, 7.513, 7.972], [4.768, 1.974, 12.419], [8.383, 5.905, 6.42], [7.542, 0.557, 8.194], [5.347, 9.317, 7.946], [9.937, 8.491, 6.21], [5.214, 8.133, 9.061], [2.143, 9.734, 6.135], [0.724, 4.925, 12.591], [7.349, 7.472, 13.735], [4.113, 8.045, 10.208], [8.538, 0.149, 12.354], [5.153, 6.782, 8.145], [8.458, 3.424, 8.285], [2.729, 6.052, 11.309], [2.932, 2.97, 9.2], [2.69, 0.782, 11.708], [5.375, 6.476, 6.548], [9.88, 7.36, 14.664], [8.534, 5.994, 8.045], [4.305, 9.662, 13.311], [9.028, 3.075, 6.787], [3.552, 1.381, 14.831], [9.849, 5.038, 10.145], [8.937, 9.77, 6.299], [9.087, 9.312, 13.08], [9.098, 7.178, 5.673], [3.725, 9.862, 5.694], [1.899, 6.135, 7.193], [8.43, 10.397, 10.713], [8.52, 4.809, 9.155], [8.896, 7.735, 13.404], [2.922, 4.879, 6.954], [5.168, 9.394, 6.317], [10.449, 7.977, 7.664], [0.349, 6.845, 15.906], [0.84, 8.941, 5.431], [6.682, 8.638, 9.713], [6.918, 0.418, 12.811], [9.414, 1.391, 12.83], [2.406, 5.114, 12.587], [6.382, 10.398, 5.884], [2.355, 1.893, 8.146], [2.66, 7.578, 10.773], [4.205, 2.481, 10.092], [6.122, 1.406, 11.728], [8.192, 1.866, 6.09], [3.266, 2.301, 11.47], [2.261, 3.598, 6.162], [1.607, 7.463, 9.569], [8.988, 4.465, 5.935], [9.866, 5.396, 11.734], [7.148, 4.266, 11.736], [3.892, 2.332, 24.144], [1.778, 10.39, 13.921], [2.603, 4.085, 24.514], [5.689, 7.297, 19.172], [1.226, 4.084, 23.044], [0.104, 9.334, 22.748], [7.884, 5.827, 22.554], [7.878, 9.329, 22.553], [1.449, 4.07, 21.023], [3.888, 9.332, 24.145], [1.765, 7.612, 16.035], [5.357, 5.833, 22.746], [5.042, 7.582, 24.565], [4.403, 6.489, 20.355], [2.63, 9.332, 22.562], [2.666, 5.636, 20.375], [7.276, 6.203, 18.804], [2.451, 2.436, 20.312], [3.299, 3.943, 19.323], [7.848, 7.581, 24.506], [3.838, 0.847, 20.03], [1.404, 0.54, 20.858], [1.225, 7.585, 23.046], [9.46, 9.17, 19.124], [2.597, 0.582, 24.516], [2.729, 9.506, 20.424], [1.5, 9.398, 18.785], [3.894, 5.832, 24.142], [6.593, 0.442, 20.846], [6.477, 4.084, 23.039], [9.145, 0.837, 20.352], [10.289, 7.585, 24.569], [5.044, 4.083, 24.567], [2.6, 7.585, 24.518], [4.213, 8.939, 19.059], [9.0, 3.798, 19.805], [9.137, 9.332, 24.137], [2.634, 5.836, 22.561], [0.106, 2.334, 22.748], [5.353, 9.334, 22.749], [1.569, 5.974, 18.684], [9.139, 2.333, 24.138], [5.329, 0.137, 15.021], [5.409, 0.312, 18.854], [5.04, 0.583, 24.569], [0.06, 0.567, 18.931], [7.847, 0.585, 24.502], [10.287, 0.583, 24.566], [7.312, 2.176, 16.53], [9.961, 7.453, 17.204], [7.85, 4.085, 24.515], [6.808, 7.752, 20.903], [6.47, 0.584, 23.037], [7.881, 2.341, 22.554], [7.964, 9.447, 20.477], [0.109, 5.835, 22.753], [10.291, 4.082, 24.568], [6.843, 1.76, 18.599], [1.224, 0.584, 23.044], [9.138, 5.831, 24.14], [6.824, 9.232, 18.687], [9.357, 0.704, 17.406], [6.473, 7.584, 23.036], [1.741, 7.655, 20.777], [0.322, 7.561, 19.087], [4.84, 6.167, 17.611], [9.603, 6.856, 20.388], [2.632, 2.33, 22.562], [8.14, 5.498, 20.381], [5.354, 2.334, 22.749], [7.751, 2.395, 20.353], [6.688, 4.043, 20.959], [5.969, 2.169, 15.069], [1.905, 0.204, 16.373], [8.48, 9.279, 17.034], [3.302, 5.701, 13.781], [2.086, 0.943, 15.062], [5.242, 7.15, 14.002], [0.55, 5.233, 15.972], [3.144, 8.941, 16.922], [8.729, 3.052, 15.643], [3.818, 4.178, 16.415], [7.173, 0.112, 15.922], [4.644, 3.643, 14.127], [5.616, 5.435, 15.344], [1.233, 2.208, 15.01], [5.16, 4.933, 16.743], [5.975, 4.821, 12.658], [2.952, 3.541, 12.614], [1.821, 4.14, 17.402], [9.956, 3.063, 13.984], [1.236, 2.244, 18.7], [6.197, 3.949, 17.253], [4.698, 0.336, 17.04]]}, "structure_after_r2SCAN": {"cell_angstrom": [10.5, 10.5, 30.0], "elements": "O O O O O O O O Si O Si O O O Si O Si O O Si O Si O O Si Si Si O O O Si O O O Si O Si O O O Si O O O O O O O O Si Si Si Si O Si O O O O Si O O Si O Si O Si O O O Si Si Hf O O Hf Hf O O O O Hf O O O O O Hf O Hf O O O O Hf O O Hf O Hf O Hf O O O O O O Hf O O O O Hf Hf Hf O Hf O O Hf O O O Hf O Hf O O O Hf Hf O O Hf O Hf O O O Hf O Hf O O O Tb O P Tb O Tb O O O Tb O O P O O Tb Tb O O O", "tags": "0010101011011011001010000001111001010101011010001010001011110011101010112121222212122121111211212112121222112222121121221121221221221121111212111111111111111111111111", "positions_angstrom": [[5.346, 7.885, 5.75], [6.791, 5.822, 6.15], [4.904, 8.298, 15.356], [0.037, 2.566, 6.966], [9.503, 6.838, 11.986], [3.437, 4.273, 8.384], [8.701, 4.373, 12.42], [1.665, 0.792, 5.997], [2.766, 9.896, 12.586], [5.944, 0.507, 10.3], [1.586, 2.216, 6.76], [7.304, 4.883, 10.241], [2.203, 8.527, 11.882], [2.336, 8.826, 7.496], [7.192, 10.21, 9.619], [1.927, 2.958, 10.462], [7.77, 0.373, 6.598], [4.191, 5.452, 6.126], [7.05, 2.587, 11.501], [1.474, 7.513, 7.972], [4.702, 1.8, 12.357], [8.383, 5.905, 6.42], [7.542, 0.557, 8.194], [5.347, 9.317, 7.946], [9.937, 8.491, 6.21], [5.214, 8.133, 9.061], [2.143, 9.734, 6.135], [0.734, 4.872, 12.52], [7.4, 7.303, 13.696], [4.108, 8.008, 10.206], [8.531, 0.071, 12.33], [5.153, 6.782, 8.145], [8.458, 3.424, 8.285], [2.8, 5.947, 11.284], [2.932, 2.97, 9.2], [2.6, 0.668, 11.598], [5.375, 6.476, 6.548], [9.884, 7.194, 14.564], [8.534, 5.994, 8.045], [4.23, 9.589, 13.182], [9.028, 3.075, 6.787], [3.494, 1.151, 14.81], [9.864, 4.965, 10.107], [8.937, 9.77, 6.299], [9.071, 9.208, 13.031], [9.098, 7.178, 5.673], [3.725, 9.862, 5.694], [1.899, 6.135, 7.193], [8.438, 10.364, 10.683], [8.52, 4.809, 9.155], [8.918, 7.622, 13.305], [2.922, 4.879, 6.954], [5.168, 9.394, 6.317], [10.449, 7.977, 7.664], [0.303, 6.389, 15.702], [0.84, 8.941, 5.431], [6.687, 8.604, 9.707], [6.894, 0.289, 12.742], [9.385, 1.308, 12.851], [2.405, 4.982, 12.535], [6.382, 10.398, 5.884], [2.355, 1.893, 8.146], [2.67, 7.473, 10.751], [4.186, 2.445, 10.083], [6.092, 1.298, 11.692], [8.192, 1.866, 6.09], [3.203, 2.18, 11.412], [2.261, 3.598, 6.162], [1.611, 7.377, 9.556], [8.988, 4.465, 5.935], [9.872, 5.306, 11.69], [7.16, 4.176, 11.714], [3.916, 1.711, 23.891], [1.682, 10.275, 13.812], [2.627, 3.464, 24.261], [5.665, 6.811, 18.993], [1.25, 3.463, 22.792], [0.128, 8.713, 22.495], [7.908, 5.206, 22.301], [7.902, 8.708, 22.3], [1.461, 3.467, 20.776], [3.912, 8.711, 23.892], [1.729, 7.099, 15.902], [5.381, 5.212, 22.494], [5.066, 6.961, 24.312], [4.313, 6.09, 20.178], [2.654, 8.711, 22.309], [2.664, 5.044, 20.117], [7.18, 5.633, 18.554], [2.474, 1.848, 20.069], [3.328, 3.372, 19.101], [7.872, 6.96, 24.253], [3.863, 0.271, 19.848], [1.431, -0.075, 20.611], [1.249, 6.964, 22.793], [9.48, 8.598, 18.839], [2.621, -0.039, 24.263], [2.744, 8.896, 20.192], [1.535, 8.78, 18.549], [3.918, 5.211, 23.889], [6.64, -0.154, 20.605], [6.501, 3.462, 22.786], [9.179, 0.246, 20.055], [10.313, 6.964, 24.316], [5.068, 3.462, 24.314], [2.624, 6.964, 24.265], [4.243, 8.442, 18.816], [8.996, 3.269, 19.522], [9.161, 8.711, 23.884], [2.658, 5.215, 22.308], [0.13, 1.713, 22.495], [5.377, 8.713, 22.496], [1.488, 5.337, 18.465], [9.163, 1.712, 23.885], [5.29, -0.164, 14.881], [5.438, -0.213, 18.669], [5.064, -0.038, 24.316], [0.128, -0.053, 18.648], [7.871, -0.036, 24.249], [10.311, -0.038, 24.313], [7.23, 1.819, 16.398], [9.899, 6.802, 17.026], [7.874, 3.464, 24.262], [6.825, 7.15, 20.67], [6.494, -0.037, 22.784], [7.905, 1.72, 22.301], [8.02, 8.85, 20.212], [0.133, 5.214, 22.5], [10.315, 3.46, 24.315], [6.874, 1.244, 18.399], [1.248, -0.037, 22.791], [9.162, 5.21, 23.887], [6.843, 8.69, 18.453], [9.51, 0.066, 17.086], [6.497, 6.963, 22.783], [1.686, 7.059, 20.548], [0.299, 6.97, 18.869], [4.68, 5.748, 17.487], [9.518, 6.34, 20.158], [2.656, 1.709, 22.309], [8.084, 4.942, 20.114], [5.378, 1.713, 22.496], [7.831, 1.822, 20.125], [6.703, 3.436, 20.714], [5.933, 1.855, 14.923], [1.926, -0.233, 16.27], [8.472, 8.76, 16.698], [3.313, 5.506, 13.741], [2.058, 0.664, 15.055], [5.315, 6.745, 13.861], [0.44, 4.764, 15.568], [3.159, 8.444, 16.721], [8.7, 2.742, 15.668], [3.734, 3.803, 16.223], [7.139, -0.229, 15.772], [4.608, 3.368, 14.045], [5.628, 5.069, 15.302], [1.191, 1.934, 15.194], [5.065, 4.524, 16.645], [5.971, 4.723, 12.63], [2.875, 3.377, 12.59], [1.706, 3.543, 17.129], [9.986, 2.984, 14.058], [1.25, 1.669, 18.479], [6.036, 3.498, 17.186], [4.676, -0.075, 16.884]]}, "notes_on_the_results": {"known_limit": "Where our DFT code holds a lanthanide's 4f shell in the core, it uses pslibrary's PAW files with an added f projector. That projector was set by agreement with VASP, so a repeat in VASP isn't wholly independent. "}, "run_times": ["melt and quench of 2 cells with the learned potential PET-MAD, 64 runs (166 atoms): 2,420 to 5,360 s each on 4 vCPUs (AMD EPYC, Intel Xeon).", "r²SCAN relaxation in our DFT code, 128 runs (166 atoms): 146 to 1,028 s each on 16 vCPUs (AMD EPYC, Intel Xeon).", "HSE06 single point in our DFT code, 4 runs (166 atoms): 544 to 955 s each on 16 vCPUs (AMD EPYC, Intel Xeon)."]}